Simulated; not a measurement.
{"formula": "PbIn2I8", "space_group": "C2/m", "property": "Bader charges", "method": {"name": "r²SCAN+rVV10, with Bader's analysis of the density", "program": "our DFT code", "known_error": "In our tests on over 100 crystals, our DFT code's and VASP's mean charges of an element differed by 0.01 e in the median, and by about 0.3 e at most, in perchlorates, where our DFT code's match a calculation with all the electrons."}, "notes": ["A Bader charge is not an oxidation state: in a salt it's usually smaller, and in an alloy it also counts how the atoms share the space.", "Our own script averages the atoms' charges, and gives any maximum of the density on a bond between two like atoms of a non-metal or metalloid to those atoms.", "The values leave out spin–orbit coupling.", "The remaining notes are on the crystal's structure and ground state.", "Without spin–orbit coupling, the gap in r²SCAN+rVV10 of a halide of Tl or Pb is typically about 10% too narrow.", "With spin–orbit coupling a gap in r²SCAN+rVV10 is usually too narrow, so it needn't be nearer the real one than the gap without."], "caution": "The crystal's structure or ground state is in some doubt; see the notes after the results.", "structure": {"cell": {"a": 15.471, "b": 8.683, "c": 7.228, "beta": 93.08}, "sites": [["Pb", "2a", 0, 0, 0], ["In", "4i", 0.1791, 0, 0.616], ["I", "4i", 0.1842, 0, 0.2363], ["I", "4i", 0.3433, 0, 0.7577], ["I", "8j", 0.0853, 0.2498, 0.7353]], "relaxed_in": "r²SCAN+rVV10", "starting_structure": "a calculated one from the Open Quantum Materials Database"}, "values": {"mean_charges_e": {"Pb": 1.01, "In": 1.15, "I": -0.41}, "mean_basin_volumes_Å3": {"Pb": 26.9, "In": 21.6, "I": 51.3}}, "ground_state": {"method": "r²SCAN+rVV10", "program": "our DFT code", "energy_above_hull_meV_per_atom": 28, "magnetic_order": "none"}, "notes_on_the_results": {"notes": ["The remaining notes are on the crystal's structure and ground state.", "The crystal's relaxation moved far from the starting structure."]}, "run_times": {"this_property": ["Our DFT code, r²SCAN+rVV10 single point with Bader charges (11 atoms, 90 k-points): 22 s on 16 vCPUs (Intel Xeon)."]}}